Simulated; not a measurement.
{"material": "W(110) on HfSi(111) (FeB structure)", "family": "metal films on silicides and a germanide", "design": {"metal": "W(110)", "substrate": "HfSi(111)"}, "interface": "W(110) on HfSi(111) (FeB structure)", "metal_structure": "bcc", "model": "A clean film on a clean face, at 0 K. It is strained to a common cell with at least six of its atoms to a layer, and never to a smaller one or a multiple of that, even where the two lattices match, so it usually meets the face at many different sites. The work of adhesion is the work to part them, or twice the metal's surface energy if that is less. The contact angle follows from it by the Young–Dupré equation.", "method": "r²SCAN+rVV10 with PAW at 450 eV, in the DFT code. The learned potential PET-MAD searched for the face's reconstruction and the film's placing, and DFT relaxed the lowest that it found, with the ceramic's lower half held and the film's outer layers rigid. There is no dipole correction. Each material's crystal and surface energy, and an insulator's band edges, were calculated once beforehand, and aren't among this design's timed runs.", "check_against_measurements": {"summary": "No measurement of wetting was found for these crystals, so the values are unchecked. On insulating oxides and halides, the same method's changes were 0.73 J/m² off, against 0.84 for predicting none.", "properties": {}}, "work_of_adhesion_J_per_m2": 4.49, "work_to_part_J_per_m2": 4.49, "work_to_part_before_sides_relax_J_per_m2": 4.91, "work_to_part_by_PET_MAD_J_per_m2": 4.0, "given_back_as_sides_relax_J_per_m2": {"film": 0.18, "ceramic": 0.24}, "contact_angle_degrees": 81, "metal_surface_energy_J_per_m2": 3.91, "ceramic_surface_energy_mean_of_both_faces_J_per_m2": 2.16, "first_layer_above_highest_ceramic_atom_angstrom": 1.68, "first_layer_to_nearest_ceramic_atom": {"W–Si": {"least_angstrom": 2.36, "mean_angstrom": 2.7, "film_atoms": 14, "film_atoms_near_the_least": 9, "near_means_within_angstrom": 0.35}, "W–Hf": {"least_angstrom": 2.76, "mean_angstrom": 3.02, "film_atoms": 14, "film_atoms_near_the_least": 9, "near_means_within_angstrom": 0.35}}, "in_the_top_angstrom_of_a_cell_of_the_bare_face": "2 Si and 1 Hf", "area_angstrom2": 96.5, "film_principal_strains": [0.0135, -0.0378], "angle_as_laid_between_film_shortest_in_plane_bond_and_face_shortest_repeat_degrees": 23.7, "k_mesh": [3, 2, 1], "crystals": ["HfSi is indexed in Pnma, with a = 6.851 Å, b = 3.763 Å, c = 5.215 Å, as DFT relaxed it. It started from the Crystallography Open Database's entry 1538648, which PET-MAD relaxed first."], "structure_relaxed_by_PET_MAD": {"cell_angstrom": [[-6.005, -6.171, 0.0], [9.629, -6.171, 0.0], [0.0, 0.0, 27.137]], "elements": ["Si", "Si", "Hf", "Hf", "Si", "Si", "Hf", "Hf", "Hf", "Hf", "Si", "Si", "Hf", "Hf", "Si", "Si", "Si", "Si", "Hf", "Hf", "Si", "Si", "Hf", "Hf", "Hf", "Hf", "Si", "Si", "Hf", "Hf", "Si", "Si", "Si", "Si", "Hf", "Hf", "Si", "Si", "Hf", "Hf", "Hf", "Hf", "Si", "Si", "Hf", "Hf", "Si", "Si", "W", "W", "W", "W", "W", "W", "W", "W", "W", "W", "W", "W", "W", "W", "W", "W", "W", "W", "W", "W", "W", "W", "W", "W", "W", "W", "W", "W", "W", "W", "W", "W", "W", "W", "W", "W", "W", "W", "W", "W", "W", "W", "W", "W", "W", "W", "W", "W", "W", "W", "W", "W", "W", "W", "W", "W"], "positions_angstrom": [[7.946, -6.635, 5.5], [0.129, -6.635, 5.5], [5.417, -6.134, 6.208], [-2.4, -6.134, 6.208], [5.058, -10.811, 6.098], [3.246, -4.64, 6.098], [-2.455, -2.816, 6.578], [-0.644, -8.987, 6.578], [0.598, -4.265, 6.808], [2.41, -10.435, 6.808], [4.524, -8.578, 6.83], [2.712, -2.407, 6.83], [2.326, -7.006, 7.178], [0.514, -0.835, 7.178], [7.59, -6.695, 7.841], [-0.227, -6.695, 7.841], [-1.606, -4.717, 8.232], [6.211, -4.717, 8.232], [-4.214, -4.425, 8.848], [3.603, -4.425, 8.848], [3.197, -9.064, 8.978], [1.386, -2.893, 8.978], [5.404, -7.248, 9.264], [-2.412, -7.248, 9.264], [-1.173, -2.4, 9.57], [0.609, -8.586, 9.548], [2.796, -6.844, 9.84], [-4.988, -6.824, 9.899], [0.626, -5.267, 10.027], [2.445, -11.427, 10.022], [-1.994, -4.978, 10.563], [5.776, -4.947, 10.516], [6.255, -9.147, 10.918], [4.372, -3.031, 10.918], [3.685, -8.814, 11.741], [1.84, -2.595, 11.909], [-0.336, -1.063, 11.975], [1.474, -7.309, 11.875], [-4.104, -5.453, 12.157], [3.665, -5.686, 12.102], [6.624, -6.713, 12.264], [-1.19, -6.932, 12.332], [1.01, -5.074, 12.81], [2.912, -11.198, 12.769], [-1.179, -3.546, 12.576], [0.662, -9.728, 12.526], [5.933, -9.062, 13.188], [4.123, -3.367, 13.173], [4.114, -12.954, 14.679], [1.135, -16.087, 15.08], [3.856, -15.596, 14.947], [6.408, -15.03, 15.018], [0.762, -18.64, 14.824], [3.42, -18.18, 14.913], [6.112, -17.704, 14.873], [8.775, -17.341, 14.836], [3.135, -20.788, 14.946], [5.758, -20.35, 14.711], [8.366, -19.918, 14.766], [1.5, -13.485, 14.865], [5.38, -23.111, 14.916], [-1.602, -16.464, 14.794], [2.944, -11.812, 17.107], [-0.086, -14.898, 17.15], [2.61, -14.439, 17.148], [5.249, -13.985, 17.155], [-0.429, -17.558, 17.12], [2.282, -17.119, 17.203], [4.941, -16.663, 17.178], [7.606, -16.218, 17.169], [1.934, -19.732, 17.164], [4.62, -19.308, 17.137], [7.257, -18.864, 17.109], [9.905, -18.443, 17.135], [4.257, -21.948, 17.142], [6.905, -21.494, 17.079], [4.107, -12.915, 19.401], [1.104, -16.0, 19.401], [3.766, -15.559, 19.401], [6.429, -15.119, 19.401], [0.764, -18.645, 19.401], [3.426, -18.204, 19.401], [6.088, -17.763, 19.401], [8.751, -17.322, 19.401], [3.086, -20.849, 19.401], [5.748, -20.408, 19.401], [8.411, -19.967, 19.401], [1.444, -13.356, 19.401], [5.408, -23.052, 19.401], [-1.558, -16.441, 19.401], [2.946, -11.813, 21.637], [-0.057, -14.898, 21.637], [2.605, -14.457, 21.637], [5.268, -14.017, 21.637], [-0.397, -17.543, 21.637], [2.265, -17.102, 21.637], [4.927, -16.661, 21.637], [7.59, -16.221, 21.637], [1.925, -19.747, 21.637], [4.587, -19.306, 21.637], [7.25, -18.865, 21.637], [9.912, -18.424, 21.637], [4.247, -21.95, 21.637], [6.909, -21.51, 21.637]]}, "structure_relaxed_by_DFT": {"cell_angstrom": [[-6.005, -6.171, 0.0], [9.629, -6.171, 0.0], [0.0, 0.0, 27.137]], "elements": ["Si", "Si", "Hf", "Hf", "Si", "Si", "Hf", "Hf", "Hf", "Hf", "Si", "Si", "Hf", "Hf", "Si", "Si", "Si", "Si", "Hf", "Hf", "Si", "Si", "Hf", "Hf", "Hf", "Hf", "Si", "Si", "Hf", "Hf", "Si", "Si", "Si", "Si", "Hf", "Hf", "Si", "Si", "Hf", "Hf", "Hf", "Hf", "Si", "Si", "Hf", "Hf", "Si", "Si", "W", "W", "W", "W", "W", "W", "W", "W", "W", "W", "W", "W", "W", "W", "W", "W", "W", "W", "W", "W", "W", "W", "W", "W", "W", "W", "W", "W", "W", "W", "W", "W", "W", "W", "W", "W", "W", "W", "W", "W", "W", "W", "W", "W", "W", "W", "W", "W", "W", "W", "W", "W", "W", "W", "W", "W"], "positions_angstrom": [[7.946, -6.635, 5.5], [0.129, -6.635, 5.5], [5.417, -6.134, 6.208], [-2.4, -6.134, 6.208], [5.058, -10.811, 6.098], [3.246, -4.64, 6.098], [-2.455, -2.816, 6.578], [-0.644, -8.987, 6.578], [0.598, -4.265, 6.808], [2.41, -10.435, 6.808], [4.524, -8.578, 6.83], [2.712, -2.407, 6.83], [2.326, -7.006, 7.178], [0.514, -0.835, 7.178], [7.59, -6.695, 7.841], [-0.227, -6.695, 7.841], [-1.606, -4.717, 8.232], [6.211, -4.717, 8.232], [-4.214, -4.425, 8.848], [3.603, -4.425, 8.848], [3.197, -9.064, 8.978], [1.386, -2.893, 8.978], [5.404, -7.248, 9.264], [-2.412, -7.248, 9.264], [-1.161, -2.406, 9.565], [0.624, -8.585, 9.54], [2.803, -6.838, 9.84], [-4.985, -6.811, 9.897], [0.621, -5.274, 10.022], [2.443, -11.431, 10.017], [-1.988, -4.995, 10.568], [5.78, -4.953, 10.508], [6.245, -9.135, 10.906], [4.372, -3.018, 10.901], [3.669, -8.822, 11.725], [1.823, -2.599, 11.872], [-0.358, -1.074, 11.964], [1.461, -7.312, 11.885], [-4.108, -5.446, 12.147], [3.663, -5.69, 12.085], [6.592, -6.716, 12.268], [-1.208, -6.947, 12.327], [1.003, -5.055, 12.794], [2.903, -11.223, 12.75], [-1.191, -3.543, 12.567], [0.648, -9.734, 12.511], [5.924, -9.065, 13.166], [4.114, -3.384, 13.145], [4.128, -12.95, 14.699], [1.128, -16.094, 15.048], [3.86, -15.594, 14.917], [6.411, -15.03, 14.973], [0.774, -18.642, 14.792], [3.414, -18.179, 14.89], [6.113, -17.723, 14.855], [8.767, -17.342, 14.816], [3.141, -20.81, 14.913], [5.759, -20.361, 14.709], [8.384, -19.936, 14.765], [1.514, -13.493, 14.819], [5.38, -23.096, 14.882], [-1.604, -16.466, 14.786], [2.95, -11.828, 17.063], [-0.077, -14.903, 17.113], [2.618, -14.46, 17.109], [5.26, -13.995, 17.123], [-0.424, -17.566, 17.092], [2.291, -17.123, 17.158], [4.951, -16.661, 17.129], [7.609, -16.222, 17.128], [1.941, -19.738, 17.122], [4.621, -19.306, 17.097], [7.264, -18.868, 17.079], [9.918, -18.446, 17.091], [4.259, -21.95, 17.1], [6.91, -21.508, 17.058], [4.114, -12.917, 19.362], [1.112, -16.003, 19.362], [3.774, -15.562, 19.362], [6.436, -15.121, 19.362], [0.772, -18.647, 19.362], [3.434, -18.206, 19.362], [6.096, -17.766, 19.362], [8.758, -17.325, 19.362], [3.094, -20.851, 19.362], [5.756, -20.41, 19.362], [8.418, -19.969, 19.362], [1.452, -13.358, 19.362], [5.416, -23.055, 19.362], [-1.551, -16.443, 19.362], [2.953, -11.815, 21.598], [-0.049, -14.9, 21.598], [2.613, -14.46, 21.598], [5.275, -14.019, 21.598], [-0.39, -17.545, 21.598], [2.273, -17.104, 21.598], [4.935, -16.664, 21.598], [7.597, -16.223, 21.598], [1.932, -19.749, 21.598], [4.595, -19.308, 21.598], [7.257, -18.868, 21.598], [9.92, -18.427, 21.598], [4.255, -21.953, 21.598], [6.917, -21.512, 21.598]]}, "notes_on_the_results": {"warnings": ["The ceramic itself would cleave for less than the work of adhesion, at 4.33 J/m²."]}, "run_times": ["search of a film's placings with PET-MAD (104 atoms): 55 s on 16 vCPUs (Intel Xeon).", "r²SCAN+rVV10 relaxation of a slab, 5 runs (48 to 104 atoms): 26 to 189 s each on 16 vCPUs (AMD EPYC)."]}